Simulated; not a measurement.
{"material": "amorphous SiO₂/largely crystalline HfO₂ with an oxide layer of 75% Ba and 25% Lu", "family": "dipole layers between amorphous silica and largely crystalline hafnia", "design": {"dopant": "Ba", "codopant": "Lu", "share": 25}, "added_cations_1e14_per_cm2": {"Ba": 5.44, "Lu": 1.81}, "method": "Learned potentials made this structure. NEP89 quenched the two films, and PET-MAD relaxed them, and then, with every mass set to 25 u, melted the middle of the stack at 5000 K, held it at 3200 K for 4.5 ps, cooled it to 1400 K in 9 ps and then to 100 K, and relaxed it. r²SCAN at 500 eV (PAW, Γ point, dipole correction) then relaxed it for up to 12 steps, towards 0.12 eV/Å. Atoms tagged 0 stayed where the potentials put them, and those tagged 2 moved as one body. The undoped stacks' and crystalline oxides' values were calculated beforehand in the DFT code, with the same PAW files. A threshold shift is the vacuum step of a blank, which is the same stack with a layer of HfO₂, less this stack's.", "check_against_measurements": "This method missed its check: for six elements, differences between mean shifts were 0.32 V off, where 0.25 was allowed and predicting no change gives 0.44. That supports a large change's direction, and not its size. The other quantities are unchecked. No measured shift was compared for Ba. No measured shift was compared for Lu.", "limits": "There is no silicon channel, gate metal or fixed charge, and the layer was put at the interface by hand. The potentials have no explicit long-range electrostatics. PET-MAD's energies favour large dipoles more than r²SCAN's do, so it probably exaggerates differences between layers. The slab's free faces can set its gap. The melt's height is fixed by an assumed volume for each oxide, which the added thickness mostly repeats.", "note": "This is one small glass. Its step scatters from glass to glass by 0.6 to 1.2 V, depending on the layer, so only the mean of many is a prediction. A state's shares are as the DFT code divides it among the atoms, and another division would give other shares.", "zero_of_the_shifts": "The blank only adds HfO₂ to HfO₂, which should shift nothing, yet its vacuum step lies 0.26 ± 0.05 V from that of the stack with no layer, for an unknown cause. So the zero of these shifts is unsure by about that much, and those from the blank were mostly more negative than the measured ones.", "threshold_shift_of_all_cells_V": {"mean": -1.091, "standard_error": 0.083, "cells": 128, "mean_from_the_stack_with_no_layer": -0.827}, "r2SCAN": {"vacuum_step_hafnia_less_silica_eV": 1.747, "slab_gap_eV": 2.25, "highest_filled_state_shares": {"O": 0.95, "Si": 0.0, "Hf": 0.05, "Ba": 0.01, "Lu": 0.0}, "lowest_empty_state_shares": {"O": 0.69, "Si": 0.29, "Hf": 0.0, "Ba": 0.02, "Lu": 0.0}, "threshold_shift_V": -3.423, "largest_force_left_eV_per_angstrom": 0.596, "dopants": {"Ba": {"effective_coordination_number": 5.51, "oxygen_bond_angstrom": 2.68, "share_of_its_oxygens_on_Si": 0.48, "share_of_its_oxygens_on_Hf": 0.58}, "Lu": {"effective_coordination_number": 4.84, "oxygen_bond_angstrom": 2.183, "share_of_its_oxygens_on_Si": 0.73, "share_of_its_oxygens_on_Hf": 0.27}}, "Si_O_Si_bridges": 42, "oxygens_on_one_Si": 12, "O_O_bonds": 0}, "structure_from_the_learned_potentials": {"cell_angstrom": [10.5, 10.5, 30.0], "elements": "O O O O Si O O Si Si Si O O Si O O O O Si Si O O O O O Si Si O Si O O O O O Si Si Si O Si Si Si Si O O O O O O Si O O O O O O O O O O Si Si Si O O Si O O Si O O O Si O O O Hf O O Hf O O O Hf O O Hf O Hf Hf O O O O Hf Hf Hf O O O Hf Hf O O O O O O O Hf Hf Hf Hf O O Hf Hf O O O O Hf O O Hf Hf O Hf O Hf O O O Hf O O O O O O Hf O O O O O Ba O O Lu Ba Ba O O O O Ba Ba O O Lu O Ba", "tags": "01001011111001110110111010011010100000000111001001101010000100000110111021211212122221222112111221122222221111111222111112112112121212122222121111111111111111111", "positions_angstrom": [[6.782, 2.084, 7.669], [9.336, 5.968, 10.443], [2.41, 1.189, 8.466], [6.141, 0.869, 5.43], [1.487, 5.186, 12.444], [6.708, 7.78, 6.698], [2.802, 9.638, 12.957], [9.141, 10.104, 11.581], [0.29, 5.325, 9.896], [4.085, 9.579, 12.023], [1.967, 1.501, 10.896], [4.824, 8.987, 5.55], [7.979, 6.825, 7.116], [6.3, 2.45, 12.357], [4.734, 5.971, 10.174], [1.345, 5.998, 10.964], [10.348, 5.186, 8.351], [2.602, 0.361, 9.87], [8.462, 7.342, 10.053], [9.706, 1.882, 8.072], [10.278, 10.077, 12.659], [5.614, 9.793, 16.162], [9.055, 8.652, 10.817], [5.014, 4.557, 7.866], [6.314, 0.956, 11.782], [10.426, 5.354, 6.736], [1.465, 5.712, 6.284], [9.784, 4.107, 14.216], [1.966, 9.398, 9.586], [2.702, 5.34, 8.562], [0.699, 3.713, 10.138], [10.083, 3.88, 6.179], [10.227, 4.962, 15.474], [9.359, 0.531, 8.906], [7.016, 2.098, 6.056], [4.957, 0.007, 6.158], [5.346, 5.989, 5.608], [6.513, 0.741, 8.526], [1.21, 9.049, 8.19], [5.143, 7.518, 6.218], [9.977, 2.309, 6.525], [6.968, 7.13, 10.585], [7.707, 0.158, 12.102], [10.4, 4.897, 12.817], [9.336, 6.486, 6.24], [7.905, 10.429, 8.545], [3.954, 10.39, 10.587], [2.366, 6.455, 7.435], [0.948, 1.643, 6.19], [5.247, 0.074, 12.705], [6.233, 1.083, 10.117], [7.331, 5.355, 7.305], [2.251, 5.939, 13.578], [8.602, 1.874, 5.716], [3.555, 3.535, 9.953], [1.222, 7.476, 7.98], [6.362, 3.542, 5.656], [3.753, 7.246, 7.081], [2.174, 0.802, 6.87], [5.566, 6.756, 11.35], [5.979, 4.816, 6.586], [10.334, 9.829, 8.465], [5.356, 10.391, 7.755], [4.13, 4.898, 9.183], [1.809, 9.721, 6.842], [2.228, 3.743, 12.19], [2.162, 3.123, 10.704], [3.577, 0.885, 6.05], [9.496, 0.83, 10.479], [4.762, 8.125, 11.724], [1.864, 9.664, 16.399], [8.545, 7.534, 8.436], [7.692, 5.605, 22.744], [7.381, 10.041, 18.68], [2.44, 6.724, 23.041], [1.05, 7.038, 18.766], [7.926, 4.676, 19.85], [9.442, 1.472, 23.042], [9.413, 2.119, 20.573], [7.69, 8.131, 22.552], [3.416, 4.538, 17.735], [4.19, 4.14, 24.141], [4.182, 2.884, 22.558], [5.94, 8.097, 24.504], [2.44, 1.475, 23.042], [1.268, 9.681, 17.9], [5.942, 6.723, 23.036], [4.189, 9.389, 24.139], [2.443, 5.29, 24.57], [1.142, 1.748, 18.701], [2.454, 6.868, 20.946], [0.687, 8.13, 22.554], [7.817, 8.679, 20.325], [4.3, 8.342, 20.424], [4.172, 2.77, 20.495], [5.943, 5.288, 24.564], [0.688, 2.881, 22.56], [7.523, 7.385, 18.848], [7.54, 2.809, 20.22], [5.941, 1.473, 23.04], [9.441, 2.845, 24.512], [2.438, 8.097, 24.51], [5.94, 0.037, 24.567], [2.441, 0.039, 24.568], [4.19, 0.358, 22.748], [7.69, 2.881, 22.556], [5.369, 4.054, 19.582], [0.853, 2.915, 20.277], [6.344, 5.859, 19.393], [2.604, 0.329, 19.016], [5.788, 0.358, 17.962], [2.64, 4.101, 20.587], [0.772, 10.252, 15.322], [0.69, 9.386, 24.139], [7.691, 9.385, 24.137], [9.441, 0.036, 24.569], [4.899, 4.315, 15.415], [0.67, 4.446, 19.078], [5.837, 6.841, 21.017], [5.233, 3.649, 17.404], [9.458, 7.115, 20.93], [7.691, 0.356, 22.75], [2.444, 5.641, 19.262], [4.44, 0.618, 15.134], [9.44, 8.094, 24.507], [0.636, 8.166, 20.386], [6.959, 2.234, 18.339], [7.692, 4.139, 24.137], [5.931, 1.8, 20.974], [9.439, 5.288, 24.566], [3.074, 1.749, 14.214], [0.691, 4.137, 24.143], [2.408, 9.402, 20.416], [5.939, 2.848, 24.508], [9.687, 9.53, 20.019], [0.691, 0.354, 22.749], [0.692, 5.603, 22.75], [2.439, 2.848, 24.514], [9.442, 6.722, 23.037], [4.182, 8.133, 22.554], [6.38, 5.259, 17.412], [4.19, 5.607, 22.749], [2.485, 1.544, 20.857], [5.961, 9.354, 20.76], [2.253, 3.886, 15.58], [5.848, 5.78, 12.566], [3.051, 0.307, 16.542], [6.077, 4.114, 13.78], [9.515, 0.562, 17.93], [4.748, 7.32, 16.512], [10.5, 2.637, 14.074], [4.206, 1.745, 18.703], [4.295, 6.802, 18.986], [4.323, 9.623, 18.688], [8.573, 3.374, 11.346], [0.773, 7.922, 13.955], [2.405, 8.258, 15.862], [5.395, 1.874, 16.23], [1.241, 0.94, 13.604], [8.195, 4.027, 13.866], [9.421, 5.798, 17.922]]}, "structure_after_r2SCAN": {"cell_angstrom": [10.5, 10.5, 30.0], "elements": "O O O O Si O O Si Si Si O O Si O O O O Si Si O O O O O Si Si O Si O O O O O Si Si Si O Si Si Si Si O O O O O O Si O O O O O O O O O O Si Si Si O O Si O O Si O O O Si O O O Hf O O Hf O O O Hf O O Hf O Hf Hf O O O O Hf Hf Hf O O O Hf Hf O O O O O O O Hf Hf Hf Hf O O Hf Hf O O O O Hf O O Hf Hf O Hf O Hf O O O Hf O O O O O O Hf O O O O O Ba O O Lu Ba Ba O O O O Ba Ba O O Lu O Ba", "tags": "01001011111001110110111010011010100000000111001001101010000100000110111021211212122221222112111221122222221111111222111112112112121212122222121111111111111111111", "positions_angstrom": [[6.782, 2.084, 7.669], [9.281, 5.901, 10.432], [2.41, 1.189, 8.466], [6.141, 0.869, 5.43], [1.65, 5.443, 12.373], [6.708, 7.78, 6.698], [2.735, 9.693, 12.607], [9.254, 10.016, 11.586], [0.255, 5.311, 9.906], [4.115, 9.565, 11.876], [2.046, 1.563, 10.906], [4.824, 8.987, 5.55], [7.979, 6.825, 7.116], [6.528, 2.284, 12.483], [4.747, 6.03, 10.084], [1.354, 6.081, 10.817], [10.348, 5.186, 8.351], [2.622, 0.378, 9.877], [8.495, 7.326, 10.059], [9.706, 1.882, 8.072], [10.362, 10.069, 12.685], [6.244, 10.425, 15.923], [9.212, 8.579, 10.794], [5.014, 4.557, 7.866], [6.436, 0.868, 11.758], [10.426, 5.354, 6.736], [1.465, 5.712, 6.284], [10.049, 4.159, 14.153], [1.972, 9.42, 9.574], [2.702, 5.34, 8.562], [0.713, 3.716, 10.153], [10.083, 3.88, 6.179], [10.666, 4.631, 15.544], [9.359, 0.531, 8.906], [7.016, 2.098, 6.056], [4.957, 0.007, 6.158], [5.346, 5.989, 5.608], [6.513, 0.741, 8.526], [1.21, 9.049, 8.19], [5.143, 7.518, 6.218], [9.977, 2.309, 6.525], [6.96, 7.279, 10.491], [7.743, -0.071, 12.007], [10.606, 5.207, 12.906], [9.336, 6.486, 6.24], [7.905, 10.429, 8.545], [4.043, 10.395, 10.435], [2.366, 6.455, 7.435], [0.948, 1.643, 6.19], [5.289, 0.015, 12.601], [6.286, 1.112, 10.111], [7.331, 5.355, 7.305], [2.52, 6.33, 13.3], [8.602, 1.874, 5.716], [3.593, 3.524, 9.917], [1.222, 7.476, 7.98], [6.362, 3.542, 5.656], [3.753, 7.246, 7.081], [2.174, 0.802, 6.87], [5.618, 6.76, 11.274], [5.979, 4.816, 6.586], [10.334, 9.829, 8.465], [5.356, 10.391, 7.755], [4.13, 4.898, 9.183], [1.809, 9.721, 6.842], [2.319, 3.947, 12.137], [2.204, 3.202, 10.723], [3.577, 0.885, 6.05], [9.552, 0.771, 10.48], [4.786, 8.101, 11.692], [2.489, 10.19, 16.179], [8.545, 7.534, 8.436], [8.422, 6.037, 22.418], [8.152, 10.335, 18.305], [3.17, 7.156, 22.715], [1.762, 7.459, 18.442], [8.63, 5.097, 19.531], [10.172, 1.904, 22.716], [10.126, 2.558, 20.18], [8.42, 8.563, 22.226], [4.057, 4.857, 17.608], [4.92, 4.572, 23.815], [4.912, 3.316, 22.232], [6.671, 8.529, 24.178], [3.17, 1.907, 22.716], [1.956, 10.082, 17.695], [6.672, 7.155, 22.71], [4.92, 9.821, 23.813], [3.173, 5.722, 24.245], [1.911, 2.228, 18.334], [3.179, 7.322, 20.629], [1.417, 8.562, 22.229], [8.549, 9.043, 20.033], [5.014, 8.759, 20.116], [4.873, 3.226, 20.187], [6.674, 5.72, 24.238], [1.418, 3.313, 22.234], [8.243, 7.767, 18.522], [8.226, 3.244, 19.902], [6.672, 1.905, 22.715], [10.171, 3.277, 24.186], [3.168, 8.529, 24.184], [6.67, 0.469, 24.241], [3.172, 0.471, 24.242], [4.92, 0.79, 22.422], [8.42, 3.313, 22.23], [6.117, 4.452, 19.266], [1.577, 3.347, 19.98], [7.033, 6.292, 19.07], [3.327, 0.751, 18.747], [6.53, 0.697, 17.816], [3.323, 4.535, 20.346], [1.246, 10.701, 15.237], [1.42, 9.818, 23.813], [8.421, 9.817, 23.811], [10.172, 0.468, 24.243], [5.232, 5.076, 15.325], [1.407, 4.837, 18.73], [6.602, 7.32, 20.681], [5.863, 4.112, 17.103], [10.191, 7.522, 20.575], [8.421, 0.788, 22.424], [3.134, 6.076, 19.014], [4.966, 1.063, 14.841], [10.17, 8.526, 24.181], [1.353, 8.614, 20.069], [7.638, 2.57, 17.995], [8.422, 4.571, 23.811], [6.628, 2.224, 20.637], [10.17, 5.72, 24.24], [3.39, 1.86, 13.867], [1.421, 4.569, 23.818], [3.13, 9.839, 20.153], [6.67, 3.28, 24.183], [10.386, 9.96, 19.747], [1.421, 0.786, 22.423], [1.423, 6.035, 22.424], [3.17, 3.28, 24.188], [10.173, 7.154, 22.711], [4.912, 8.565, 22.228], [7.069, 5.663, 17.095], [4.92, 6.039, 22.423], [3.2, 1.978, 20.517], [6.659, 9.839, 20.336], [2.555, 3.635, 16.017], [6.016, 5.704, 12.37], [3.611, 0.901, 16.334], [6.268, 4.176, 13.834], [10.191, 1.032, 17.686], [5.357, 7.658, 16.18], [10.546, 2.682, 13.553], [4.933, 2.155, 18.381], [5.004, 7.195, 18.675], [4.96, 9.996, 18.351], [8.8, 3.24, 11.582], [1.078, 8.135, 14.146], [3.142, 8.894, 15.505], [5.862, 2.619, 15.531], [1.518, 1.078, 13.321], [8.428, 4.233, 13.913], [10.112, 6.213, 17.723]]}, "run_times": ["melt and quench of 2 cells with the learned potential PET-MAD, 64 runs (161 atoms): 1,954 to 5,116 s each on 4 vCPUs (AMD EPYC, Intel Xeon).", "r²SCAN relaxation, 128 runs (161 atoms): 110 to 1,022 s each on 16 vCPUs (AMD EPYC, Intel Xeon).", "HSE06 single point, 4 runs (161 atoms): 421 to 685 s each on 16 vCPUs (AMD EPYC, Intel Xeon)."]}